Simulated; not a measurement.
{"formula": "CdZn3S4", "space_group": "P-43m", "property": "point defect", "of": {"defect": "Cr on Zn's site"}, "method": {"name": "HSE06 supercell at one k-point, with the atoms held where r²SCAN left them after a search in PBEsol, and corrected for its size", "program": "VASP 6.6.1, with our DFT code for the band gap and the permittivities, and pydefect 0.10.1 for the correction", "known_error": "Twelve levels of V to Ni in five semiconductors, none an oxide or halide, lay 0.2 eV too near the valence band on average and up to 0.75."}, "notes": ["Where Cr has a partly filled d or f shell, its levels are less sure, since its structures and spins come from semilocal functionals, and a hybrid too can misplace such a shell.", "Only the nearest neighbours are listed, so longer bonds may be left out.", "The remaining notes are on the crystal's structure and ground state.", "The gap in r²SCAN is typically 20 to 30% too narrow, by our tests."], "caution": "Some of these results are doubtful; see the notes after them.", "structure": {"cell": {"a": 5.511}, "sites": [["Cd", "1a", 0, 0, 0], ["Zn", "3c", 0, 0.5, 0.5], ["S", "4e", 0.2625, 0.2625, 0.2625]], "relaxed_in": "r²SCAN", "starting_structure": "a calculated one from the Materials Project"}, "values": {"host_band_gap_eV": 2.94, "stable_charges": [1, 0, -1], "transition_levels": [{"charges": "+1/0", "above_valence_band_eV": 0.84, "below_conduction_band_eV": 2.1}, {"charges": "0/-1", "above_valence_band_eV": 2.72, "below_conduction_band_eV": 0.22}]}, "ground_state": {"method": "r²SCAN", "program": "our DFT code", "energy_above_hull_meV_per_atom": 18, "magnetic_order": "none"}, "notes_on_the_results": {"notes": ["Charges from +4 to −2 were calculated, in a supercell of 48 atoms whose images lie 9.5 Å apart. There, at one mean-value k-point, away from Γ, VASP relaxed 36 defect structures with PBEsol, and then, with r²SCAN, the best at each charge that the defect held. A relaxation stops, often at its first step in the second functional, once it is predicted to gain under 4 meV more in the first or 8 meV in the second, and that gain is counted. One that runs out of steps may have up to 50 meV left. The size correction (after Kumagai and Oba) uses a static permittivity of 8.8.", "VASP then ran HSE06 on seven of the defect's structures and on the perfect cell, with the atoms held. Those are the states that were stable in r²SCAN or might become so, with any other spin that lay lowest in PBEsol but that neither of the two could hold, and the hybrid hasn't tested any other charge. The valence-band top is the perfect cell's highest level, moved by r²SCAN's step from its k-point to the true top, and the gap of 2.9 eV is HSE06's by our DFT code.", "As the Fermi level rises through the gap, the defect's charge goes from +1 to 0, then −1. (+1/0) lies 0.84 eV above the valence-band top and 2.10 eV below the conduction-band bottom. (0/−1) lies 2.72 eV above the valence-band top and 0.22 eV below the conduction-band bottom.", "Counting from the valence-band top, the study from r²SCAN's energies, in the same gap, has (+2/+1) at 0.19 eV; (+1/0) at 1.15 eV; (0/−1) at 2.58 eV.", "At a charge of +1, with three unpaired electrons and 91% of the atoms' spin on one Cr, it has 4 S at 2.32 Å, where Zn had 4 S at 2.35 Å. At a charge of 0, with four unpaired electrons and 96% of the atoms' spin on one Cr, it has 4 S at 2.40 Å, where Zn had 4 S at 2.35 Å. At a charge of −1, with five unpaired electrons and 94% of the atoms' spin on one Cr, it has 4 S at 2.45 Å, where Zn had 4 S at 2.35 Å.", "In HSE06 some of the charge is in a band at a charge of +4, +3 and −2, so those are left out.", "HSE06 often makes so wide a gap too narrow, by a few tenths of an eV or, in the widest, by over 2 eV, so levels may lie further from one edge or both than is given, and one just inside the true gap may be missed."]}, "run_times": {"this_property": ["Our DFT code, r²SCAN single point (8 atoms, 54 k-points): 9 s on 4 vCPUs (Intel Xeon).", "Our DFT code, HSE06 single point with band energies (8 atoms, 54 k-points, bands at 1 k-point): 18 s on 16 vCPUs (AMD EPYC).", "Our DFT code, r²SCAN single point with band energies (8 atoms, 108 k-points, bands at 4 k-points): 9 s on 4 vCPUs (AMD EPYC).", "Our DFT code, r²SCAN DFPT Γ-point phonons, permittivity and Born charges with their ground state (8 atoms, 5×5×5 k-mesh, further k-points of its own for the field's response): 16 s on 16 vCPUs (AMD EPYC).", "pydefect, finite-size charge corrections, 45 runs: 2 to 4 s each on 4 vCPUs (AMD EPYC), summing to 2.0 min.", "Its runs, timed or not, include those on the perfect crystal, and the semilocal search for the defect's structures."]}}